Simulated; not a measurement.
{"formula": "Ti3Mn4Ga", "space_group": "P4/mmm", "property": "plasma frequency and Fermi velocity", "method": {"name": "r²SCAN", "program": "The DFT code and BoltzTraP2 26.3.1", "known_error": "In our tests on 28 metals, its plasma frequencies missed the measured ones by 13% in the median and were mostly too high, most of all in the magnets Fe and FeSn, at 1.7 and 2.6 times the measured."}, "notes": ["BoltzTraP2 interpolated the bands from 264 irreducible k-points. The sums over the Fermi surface are at 300 K, without spin–orbit coupling. The plasma frequency is Drude's, unscreened. All electrons are taken to have one mean free path λ, which isn't calculated. Correlations that make electrons heavier are left out.", "These are the figures of the magnetic order that is given, and can change much with that order.", "The remaining notes are on the crystal's structure and ground state.", "r²SCAN can give a metal moments that are too large, or that the real one lacks, and can choose the wrong order.", "r²SCAN's large moments on Mn made several metals' volumes over 5% too large in our tests."], "values": {"plasma_frequency_eV": 3.67, "rms_fermi_velocity_1e5_m_per_s": 2.84, "resistivity_times_mean_free_path_1e-16_ohm_m2": 11.5, "lowest_plasma_frequency_eV": 0.66, "highest_plasma_frequency_eV": 4.47, "resistivity_times_mean_free_path_along_best_axis_1e-16_ohm_m2": 7.84, "resistivity_times_mean_free_path_along_worst_axis_1e-16_ohm_m2": 191}, "structure": {"cell": {"a": 3.145, "c": 11.759}, "sites": [["Ti", "1a", 0, 0, 0], ["Ti", "2g", 0, 0, 0.2548], ["Mn", "2h", 0.5, 0.5, 0.1286], ["Mn", "2h", 0.5, 0.5, 0.3789], ["Ga", "1b", 0, 0, 0.5]], "relaxed_in": "r²SCAN", "starting_structure": "a calculated one from the Alexandria database"}, "ground_state": {"method": "r²SCAN", "program": "dft", "energy_above_hull_meV_per_atom": 59, "magnetic_order": "antiferromagnetic"}, "notes_on_the_results": {"notes": ["The plasma frequency is 4.47 eV in the ab plane and 0.66 along c, with a root mean square of 3.67. On their own k-mesh, these sums have 0.93 states per eV and atom at the Fermi level.", "The resistivity times λ is 7.84 × 10⁻¹⁶ Ω m² in the ab plane and 191 along c, with a harmonic mean of 11.5."]}, "run_times": {"this_property": ["r²SCAN single point with band energies, 5 runs (16 atoms, 512 k-points, spin-polarised): from 35 s (bands at 55 k-points) to 2.6 min (bands at 320 k-points) on 16 vCPUs (Intel Xeon), summing to 7.0 min.", "BoltzTraP2, band interpolation and Boltzmann transport, 3 runs (16 atoms, 30 bands): from 6 s (55 irreducible k-points) to 7 s (108 irreducible k-points) on 4 vCPUs (AMD EPYC), summing to 19 s.", "Together these used 1.9 vCPU-hours."]}}